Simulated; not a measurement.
{"molecule": "NbO(NH2)", "what": "The cross section and rate for the ionisation of amidooxoniobium by electrons, with its polarisability, in the gas", "formula": "H2NNbO", "ligands": {"NH2": "amido"}, "about": "Each species is calculated as one molecule in vacuum, in its lowest form found. Molecules are chosen to fill series, and some have never been made.", "series": ["The ions of MO(NH2), in the gas", "The ions of Nb(O)X, in the gas", "The ions of NbO(NH2)ₙ, in the gas"], "method": {"structure": "The lowest form found of the neutral, a triplet, from starts that the learned potential OrbMol-v2 proposed. It was relaxed in ωB97X-D3(BJ), in PySCF.", "cross_section": "The binary-encounter-Bethe (BEB) model of Kim and Rudd (Phys. Rev. A 50, 3954), a formula with no fitted constant, on the binding and kinetic energies of Hartree–Fock orbitals from PySCF 2.15.1. Those are in def2-TZVP. The level with the largest share (80%) of the orbital that ωB97X-D3(BJ)'s ion lacks is moved to ωB97M-V's vertical ionisation energy, as is any that lies above that, and the others keep Hartree–Fock's energies, which are often too deep. The rates depend strongly on those levels, so they're rougher than the peak. It's the total over all the ions that a collision gives, but leaves out excitation followed by autoionisation. Orbitals of like energies are listed together. Atoms beyond Ne have that basis uncontracted, and SBKJC core potentials, after Huo and Kim (Chem. Phys. Lett. 319, 576). Ionisation from those cores is left out.", "on_G₀W₀'s_levels": "The same sum, on ωB97X-D3(BJ)'s orbitals in that basis, with their binding energies from PySCF's G₀W₀ (density-fitted, by analytic continuation), and with no level moved. Each estimates a band of the photoelectron spectrum, without spin–orbit coupling, though beyond about 20 eV a real band often breaks up into satellites. Levels that DFT puts deeper than 40 eV only keep DFT's energies, and are marked so. A level's make-up is Löwdin's, in the free atoms' orbitals. Each spin has levels of its own, which only roughly stand for the ion's multiplets.", "dipole_and_polarisability": "ωB97M-V without its VV10 term, in PySCF, with all electrons in x2c-TZVPPall and diffuse functions. The polarisability is the electronic part alone, from the dipole in small static fields."}, "checks_against_measurements": ["On 1 measured peak cross section of a transition metal's compound, BEB on Hartree–Fock's levels is off by 0.30 Å² (2.0%), but that is too few to judge. BEB on G₀W₀'s levels is off by 9.7%.", "The rates, and the cross sections away from the peak, aren't checked.", "On 23 measured first photoelectron bands of transition metals' compounds (mostly closed shells), G₀W₀ is off by a mean of 0.25 eV (2.6%) and at most 0.7 eV, which passes the limit of 5% that was set beforehand. Their deeper levels aren't checked.", "On 16 measured polarisabilities (of hydrides, halides, three metallocenes and OsO4), ωB97M-V is off by a mean of 0.31 Å³ (3.6%), which passes the limit of 6% that was set beforehand, as do its trends. It had no case like this one, so this counts as unchecked."], "vertical_ionisation_energy_eV": {"ωB97M-V": 7.06, "PBE0-D3(BJ)": 7.12, "r²SCAN-D4": 7.09, "B2GP-PLYP-D3(BJ)": 6.95, "CCSD(T)": 7.0}, "Hartree–Fock_orbitals_[binding_eV,kinetic_eV,electrons]": [[7.7, 22.1, 1, "moved to the ionisation energy"], [9.6, 44.1, 1], [11.3, 39.9, 2], [12.5, 50.2, 1], [13.1, 53.1, 2], [13.6, 59.2, 2], [13.8, 64.9, 1], [15.2, 44.1, 2], [17.7, 35.1, 2], [30.1, 51.3, 2], [31.4, 80.4, 1], [32.2, 82.6, 1], [45.0, 46.2, 2], [47.8, 45.3, 3], [48.6, 45.0, 1], [75.2, 31.0, 1], [77.1, 30.7, 1], [422.9, 601.9, 2], [558.8, 794.6, 2]], "BEB_cross_section_Å²": {"8 eV": 0.182, "10 eV": 0.585, "12 eV": 1.08, "15 eV": 2.12, "20 eV": 3.99, "30 eV": 6.41, "50 eV": 8.31, "70 eV": 8.79, "100 eV": 8.63, "200 eV": 7.01, "500 eV": 4.21, "1000 eV": 2.58}, "its_peak": {"eV": 76, "Å²": 8.81}, "BEB_rate_coefficient_for_Maxwellian_electrons_m³_per_s": {"kT = 2 eV": {"value": 6.8e-16, "with_the_methods'_highest_and_lowest_ionisation_energies": [6.6e-16, 7.3e-16]}, "kT = 3 eV": {"value": 3.5e-15, "with_the_methods'_highest_and_lowest_ionisation_energies": [3.4e-15, 3.7e-15]}, "kT = 5 eV": {"value": 1.7e-14, "with_the_methods'_highest_and_lowest_ionisation_energies": [1.6e-14, 1.7e-14]}, "kT = 10 eV": {"value": 7e-14, "with_the_methods'_highest_and_lowest_ionisation_energies": [7e-14, 7.1e-14]}}, "on_G₀W₀'s_levels": {"G₀W₀_levels_[binding_eV,kinetic_eV,electrons,make-up]": [[7.1, 26.7, 1, "42% Nb 5s, 39% Nb 4d"], [7.6, 42.2, 1, "76% Nb 4d"], [10.1, 41.1, 2, "78% N 2p"], [11.6, 54.6, 2, "68% O 2p"], [11.9, 58.8, 3, "72% O 2p, 22% Nb 4d"], [12.1, 61.4, 1, "66% O 2p, 22% Nb 4d"], [13.6, 45.4, 2, "57% N 2p, 20% Nb 4d"], [16.4, 35.8, 2, "64% N 2p, 31% H 1s"], [25.9, 52.4, 2, "60% N 2s, 29% H 1s"], [26.6, 83.0, 2, "78% O 2s"], [40.6, 45.7, 2, "98% Nb 4p", "DFT's"], [42.2, 45.1, 4, "94% Nb 4p", "DFT's"], [66.7, 31.0, 2, "97% Nb 4s", "DFT's"], [391.6, 601.4, 2, "100% N 1s", "DFT's"], [522.4, 793.9, 2, "100% O 1s", "DFT's"]], "BEB_cross_section_Å²": {"8 eV": 0.188, "10 eV": 0.739, "12 eV": 1.45, "15 eV": 2.95, "20 eV": 5.15, "30 eV": 7.83, "50 eV": 9.92, "70 eV": 10.4, "100 eV": 10.1, "200 eV": 8.11, "500 eV": 4.83, "1000 eV": 2.95}, "its_peak": {"eV": 73, "Å²": 10.4}, "BEB_rate_coefficient_for_Maxwellian_electrons_m³_per_s": {"kT = 2 eV": 8.8e-16, "kT = 3 eV": 4.7e-15, "kT = 5 eV": 2.2e-14, "kT = 10 eV": 8.7e-14}, "agreement": "Its first level, at 7.14 eV, is 1% above ωB97M-V's vertical ionisation energy without its spin–orbit shift. Its peak is 18% above that on Hartree–Fock's levels, and its rate at kT = 3 eV is 32% above theirs."}, "in_ωB97M-V": {"dipole_moment_D": 3.58, "mean_polarisability_Å³": 11.7}, "atoms_in_ωB97X-D3(BJ)_Å": "Nb 0.000 0.000 0.000; O -0.726 -1.086 -1.071; N -1.156 0.637 1.486; H -2.164 0.557 1.488; H -0.844 0.825 2.431", "run_times": ["ωB97X-D3(BJ) relaxations of a neutral species, with its vibrations, and its single points in four functionals and with spin–orbit coupling, and its ions at that structure, its Hartree–Fock orbitals and its dipole in small fields, in PySCF (5 atoms): 604 s on 4 vCPUs (AMD EPYC).", "ωB97X-D3(BJ) single points of a neutral and its cation, with the neutral's Hartree–Fock orbitals and G0W0 levels, in PySCF (5 atoms): 27 s on 4 vCPUs (AMD EPYC)."]}